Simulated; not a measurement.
{"material": "I4/mcm Ta₂B(001) on Fm-3m Co(100)", "family": "joints between two conductors", "design": {"substrate": "Co Fm-3m", "film": "Ta2B", "fit": 1}, "method": "One abrupt interface between two stoichiometric slabs in vacuum, at 0 K, with the film strained to the substrate. Indices are on the axes of each space group's standard setting. Each crystal was relaxed beforehand in r²SCAN+rVV10 in VASP. The learned potential PET-MAD ranked its faces and endings, and with D3 chose the arrangement, and but for magnetic metals and some other magnets set the film's thinning and inner displacements and each slab's far face, which DFT holds as they are. r²SCAN+rVV10 in our DFT code (PAW, 480 eV, dipole correction) relaxed up to 6 Å on each side of the interface, and the same atoms of each slab alone, for up to three pairs of endings. The values are those of the pair with the highest work of separation less the cost of its two cuts, which is the potential's less what the bare slabs gain in DFT.", "check_against_measurements": {"summary": "The works were compared with published values for 30 pairs. The 6 pairs of solid elements, whose values rest on estimated surface energies, were 0.27 J/m² off (root mean square), but the 24 of a metal on a carbide, nitride or boride, mostly measured as liquid drops and then raised by 28% (the median by which the solid metals' calculated surface energies exceed their liquids' measured surface tensions), were 1.3 J/m² too high on average, and their differences hardly beat predicting none (1.15 against 1.26 J/m²). The work functions of 41 faces, nearly all of elements, were 0.31 eV off, and 0.11 eV too low on average. Works between other compounds, and the distance, are unchecked. About a fifth of the library was added after this comparison: most of its magnets, ordered alloys and semimetals, every crystal of over 24 atoms, and those with Pr, Nd or a noble gas.", "properties": {"work of separation": {"bar": "missed, with an error in a change of 1.18 J/m², against a bar of 0.45 and 1.44 for predicting no change", "least_change_taken_as_resolved": "1.45 J/m²"}, "contact potential": {"bar": "missed, with an error in a change of 0.41 eV, against a bar of 0.30 and 0.82 for predicting no change", "least_change_taken_as_resolved": "0.45 eV"}}}, "warnings": ["Nothing tests how far the two crystals would react in time, or whether this interface could be grown. Other faces, endings or oxygen contents can give very different values."], "substrate": {"formula": "Co", "space_group": "Fm-3m", "lattice_lengths_A": [3.502, 3.502, 3.502], "face": "(100)", "cells_in_the_ending": 1, "outer_planes_before_relaxing": "Co, Co at 1.8 Å", "bare_work_function_eV": 4.47}, "film": {"formula": "Ta2B", "space_group": "I4/mcm", "lattice_lengths_A": [5.768, 5.768, 4.861], "face": "(001)", "cells_in_the_ending": 1, "outer_planes_before_relaxing": "B, Ta₄ at 1.2 Å, B₂ at 2.4 Å (the cut goes through a plane of B₂, and leaves it partly filled, with B)", "on_the_relaxed_bare_face": "each element's outermost atom lies at a depth of 0.0 Å for B and 0.7 Å for Ta", "note": "The lattice lengths are the unstrained crystal's, and the bare levels the strained film's.", "bare_work_function_eV": 5.35}, "fit": "1 cell of Ta₂B(001) on 5 of Co(100), with [100] along [01-3], in 30.7 Å² and 65 atoms; the film is strained by −4.0% and −4.0% in the plane and +3.4% along its normal", "values": {"work_of_separation_J_per_m2": 5.81, "shortest_distance_across_A": 2.15, "contact_potential_eV": 0.88}, "standard_errors": {}, "definitions": {"work_of_separation_J_per_m2": "The energy to part the interface into two relaxed slabs, with the film still strained.", "shortest_distance_across_A": "The shortest distance between an atom of the substrate and one of the film.", "contact_potential_eV": "The film's work function less the substrate's, on the bare faces that join."}, "search": ["the learned potential PET-MAD, with D3's dispersion, relaxed 32 placings of 3 pairs of endings, and has a work of separation of 6.94 J/m² for this one", "Ta₂B ends, before relaxing and in one cell of its face, in B, Ta₄ at 1.2 Å, B₂ at 2.4 Å (the cut goes through a plane of B₂, and leaves it partly filled, with B)", "the potential has no spin, and was given Ni in place of Co", "in the search, ferromagnetic Co kept its bulk's structure throughout"], "other_endings": ["in the same DFT with Ta₂B ending in Ta₄, B₂ at 1.2 Å, Ta₄ at 2.4 Å, which ranks 0.63 J/m² behind: contact potential +0.70 eV and work of separation 5.27 J/m², with a bare work function of 5.18 eV for Ta₂B and Ta–Co nearest across (its joined cell's furthest atom, of Co, moved 0.08 Å)", "in the same DFT with Ta₂B ending in B₂, Ta₄ at 1.2 Å, B₂ at 2.4 Å, which ranks 0.70 J/m² behind: contact potential +1.06 eV and work of separation 5.24 J/m², with a bare work function of 5.53 eV for Ta₂B and B–Co nearest across (its joined cell's furthest atom, of B, moved 0.70 Å)"], "bonding": "shortest distance across 2.15 Å (B–Co, the film's atom first); contacts within 1.17 times their covalent radii and 0.7 Å of both atoms' shortest: B–Co 13.0 per nm² at 2.15 Å, Ta–Co 39.1 per nm² at 2.64–2.84 Å", "structure": {"cell_A": [[2.476, 4.953, 0.0], [-4.953, 2.476, 0.0], [0.0, 0.0, 38.4]], "symbols": "Co Co Co Co Co Co Co Co Co Co Co Co Co Co Co Co Co Co Co Co Co Co Co Co Co Co Co Co Co Co Co Co Co Co Co B Ta Ta Ta Ta B B Ta Ta Ta Ta B B Ta Ta Ta Ta B B Ta Ta Ta Ta B B Ta Ta Ta Ta B", "substrate_atoms": 35, "positions_from_the_learned_potential_A": [[-2.48, 2.48, 7.59], [-1.24, 3.71, 9.35], [-2.48, 2.48, 11.1], [-1.24, 3.71, 12.85], [-2.48, 2.48, 14.6], [-1.24, 3.71, 16.35], [-2.48, 2.48, 18.1], [-2.48, 4.95, 7.59], [-1.24, 6.19, 9.35], [-2.48, 4.95, 11.1], [-1.24, 6.19, 12.85], [-2.48, 4.95, 14.6], [-1.24, 6.19, 16.35], [-2.48, 4.95, 18.1], [0.0, 0.0, 7.59], [-3.71, 3.71, 9.35], [0.0, 0.0, 11.1], [-3.71, 3.71, 12.85], [0.0, 0.0, 14.6], [-3.71, 3.71, 16.35], [0.0, 0.0, 18.1], [0.0, 2.48, 7.59], [1.24, 3.71, 9.35], [0.0, 2.48, 11.1], [1.24, 3.71, 12.85], [0.0, 2.48, 14.6], [1.24, 3.71, 16.35], [0.0, 2.48, 18.1], [0.0, 4.95, 7.59], [-1.24, 1.24, 9.35], [0.0, 4.95, 11.1], [-1.24, 1.24, 12.85], [0.0, 4.95, 14.6], [-1.24, 1.24, 16.35], [0.0, 4.95, 18.1], [-1.24, 1.24, 30.81], [1.28, 4.08, 30.15], [-1.27, 3.35, 30.15], [-0.87, 6.16, 30.15], [-4.08, 3.75, 30.15], [-2.48, 4.95, 28.79], [-1.24, 1.24, 29.03], [-2.44, 2.86, 27.66], [-2.51, 7.04, 27.66], [0.39, 2.44, 27.66], [-0.39, 4.98, 27.66], [-1.24, 1.24, 26.29], [-2.48, 4.95, 26.46], [1.24, 4.13, 25.15], [-1.24, 3.3, 25.15], [-0.82, 6.19, 25.15], [-4.13, 3.72, 25.15], [-2.47, 4.95, 23.7], [-1.24, 1.24, 24.06], [-2.45, 2.82, 22.64], [-2.5, 7.08, 22.64], [0.34, 2.45, 22.64], [-0.34, 4.98, 22.64], [-1.24, 1.24, 21.14], [-2.47, 4.95, 21.62], [1.29, 4.03, 20.14], [-1.28, 3.4, 20.14], [-0.92, 6.14, 20.15], [-4.03, 3.76, 20.14], [-1.24, 1.24, 19.21]], "relaxed_positions_A": [[-2.48, 2.48, 7.59], [-1.24, 3.71, 9.35], [-2.48, 2.48, 11.1], [-1.24, 3.71, 12.85], [-2.48, 2.47, 14.59], [-1.25, 3.72, 16.34], [-2.5, 2.49, 18.02], [-2.48, 4.95, 7.59], [-1.24, 6.19, 9.35], [-2.48, 4.95, 11.1], [-1.24, 6.19, 12.85], [-2.48, 4.95, 14.59], [-1.25, 6.18, 16.34], [-2.48, 4.95, 18.13], [0.0, 0.0, 7.59], [-3.71, 3.71, 9.35], [0.0, 0.0, 11.1], [-3.71, 3.71, 12.85], [0.0, 0.0, 14.59], [-3.71, 3.73, 16.34], [0.02, -0.01, 18.02], [0.0, 2.48, 7.59], [1.24, 3.71, 9.35], [0.0, 2.48, 11.1], [1.24, 3.71, 12.85], [-0.0, 2.48, 14.59], [1.25, 3.71, 16.34], [0.01, 2.5, 18.02], [0.0, 4.95, 7.59], [-1.24, 1.24, 9.35], [0.0, 4.95, 11.1], [-1.24, 1.24, 12.85], [0.0, 4.95, 14.59], [-1.24, 1.24, 16.33], [-0.01, 4.93, 18.02], [-1.24, 1.24, 30.84], [1.27, 4.08, 30.18], [-1.28, 3.35, 30.18], [-0.87, 6.16, 30.18], [-4.08, 3.75, 30.19], [-2.48, 4.95, 28.83], [-1.24, 1.24, 29.07], [-2.45, 2.86, 27.69], [-2.51, 7.04, 27.69], [0.38, 2.44, 27.7], [-0.39, 4.98, 27.69], [-1.24, 1.24, 26.33], [-2.48, 4.95, 26.5], [1.24, 4.13, 25.18], [-1.24, 3.3, 25.18], [-0.83, 6.19, 25.18], [-4.13, 3.72, 25.18], [-2.48, 4.95, 23.74], [-1.24, 1.24, 24.05], [-2.45, 2.83, 22.68], [-2.5, 7.08, 22.68], [0.35, 2.45, 22.68], [-0.35, 4.98, 22.68], [-1.24, 1.24, 21.18], [-2.48, 4.95, 21.62], [1.28, 4.04, 20.18], [-1.28, 3.39, 20.18], [-0.92, 6.15, 20.18], [-4.04, 3.76, 20.18], [-1.24, 1.24, 19.24]], "largest_force_eV_per_A": 0.06}, "run_times": ["structure search with the learned potential PET-MAD and D3 (65 atoms): 212 s on 16 vCPUs (AMD EPYC).", "r²SCAN+rVV10 relaxation of a slab in our DFT code, 7 runs (30 to 65 atoms): 42 to 503 s each on 16 vCPUs (AMD EPYC, Intel Xeon).", "r²SCAN+rVV10 single point of a slab in our DFT code, 7 runs (30 to 65 atoms): 31 to 284 s each on 16 vCPUs (AMD EPYC, Intel Xeon)."]}